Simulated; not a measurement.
{"formula": "Cs4MnAs2S8", "space_group": "P-1", "property": "magnetic ground state among collinear orders", "method": {"name": "r²SCAN+rVV10", "program": "dft", "known_error": "On insulators without a U in our tests, it told rightly whether a magnet has a net moment or is an antiferromagnet in 124 of 135, missed measured ordered moments by 0.4 μB on average, and gave an order to 9 of 22 that really have none. Its competing phases and elements may have used one too. Put on one zero, their energies agreed within 0.13 meV per atom in nine of ten, but about one magnetic run in fifty ended in another state."}, "notes": ["The moments are spins alone, and a site's is that within a sphere whose radius is about 0.4 of its atom's shortest bond.", "Without a U, the gap in r²SCAN+rVV10 of a compound with moments on an open d shell can be several times too narrow."], "caution": "Some of these results are doubtful; see the notes after them.", "structure": {"cell": {"a": 9.325, "b": 9.421, "c": 11.258, "alpha": 105.17, "beta": 103.27, "gamma": 92.14}, "sites": [["Cs", "2i", 0.0751, 0.4784, 0.2505], ["Cs", "2i", 0.2432, 0.0258, 0.0488], ["Cs", "2i", 0.3826, 0.3158, 0.8775], ["Cs", "2i", 0.401, 0.2596, 0.4886], ["Mn", "2i", 0.1493, 0.8637, 0.5718], ["As", "2i", 0.0461, 0.8886, 0.2741], ["As", "2i", 0.3607, 0.6929, 0.756], ["S", "2i", 0.0074, 0.2561, 0.9143], ["S", "2i", 0.0198, 0.1163, 0.273], ["S", "2i", 0.0961, 0.1649, 0.6098], ["S", "2i", 0.1963, 0.5947, 0.577], ["S", "2i", 0.2655, 0.8683, 0.3837], ["S", "2i", 0.2775, 0.6729, 0.9135], ["S", "2i", 0.3931, 0.9236, 0.7494], ["S", "2i", 0.4345, 0.4097, 0.2363]], "relaxed_in": "r²SCAN+rVV10", "starting_structure": "a measured one from the Crystallography Open Database"}, "values": {"magnetic_order": "antiferromagnetic", "kind_of_order_is_decided_in_this_method": true, "net_moment_μB_per_formula_unit": 0.0, "site_moments_μB": {"Mn": [4.38, -4.38]}, "list_of_orders": [{"order": "the ground state's order (spins opposed in all of the Mn–Mn pairs at 4.19 Å, none at 6.93 Å, all at 7.60 Å and all at 9.96 Å)", "energy_meV_per_magnetic_atom": -7.2}, {"order": "spins opposed in all of the Mn–Mn pairs at 4.19 Å, none at 6.93 Å, none at 7.60 Å and all at 9.96 Å", "energy_meV_per_magnetic_atom": -7.2}, {"order": "spins opposed in all of the Mn–Mn pairs at 4.19 Å, none at 6.93 Å, all at 7.60 Å and none at 9.96 Å", "energy_meV_per_magnetic_atom": -7.2}, {"order": "spins opposed in all of the Mn–Mn pairs at 4.19 Å, none at 6.93 Å, none at 7.60 Å and none at 9.96 Å", "energy_meV_per_magnetic_atom": -7.2}, {"order": "parallel spins", "energy_meV_per_magnetic_atom": 0}]}, "ground_state": {"method": "r²SCAN+rVV10", "program": "dft", "energy_above_hull_meV_per_atom": 5}, "notes_on_the_results": {"notes": ["By their coarse meshes of k-points, the list's energies can be several meV off.", "Spins are opposed in all of the Mn–Mn pairs at 4.19 Å. The spins form alternating (2 −1 0) layers, 4.2 Å apart.", "This is the lowest state found from 16 collinear starts. The list's distances and energies, per Mn, are from rougher runs with fewer k-points, on the structure relaxed from parallel spins. With the full k-points, and relaxed only where that promised a gain, this state lies 7.3 meV per Mn below parallel spins. Relaxing this order promised next to no gain, so its structure is the one to which the parallel start relaxed. The list leaves out further states, from −7.0 up."]}}